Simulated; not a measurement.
{"material": "PtSn₂ on BP(110)", "family": "metallic compounds on III–V and II–VI semiconductors", "design": {"semiconductor": "BP", "face": "(110)", "contact": "PtSn2"}, "name": "PtSn₂ on BP(110)", "semiconductor": "BP", "semiconductor_face": "(110)", "contact": "PtSn2", "contact_structure": "relaxed from COD 1539835", "contact_space_group": "Fm-3m", "spin": "none, so any magnetic order is left out", "terminating_element": null, "segregated_element": null, "method": "Periodic cells of alternating semiconductor and contact, each with two interfaces and its own orientation of the contact, which takes the strain. The learned potential PET-MAD chose each cell's endings and arrangement. Our DFT code then relaxed all but the semiconductor's middle in r²SCAN (PAW, 480 eV). A barrier joins r²SCAN's Fermi level to the bulk's HSE06 band edges through the electrostatic potential in that middle, with spin–orbit coupling in the valence edge. It and the interface energy are means of the cell's two interfaces. The interface energy is against the bulk semiconductor and the strained contact, whose strain energy is the learned potential's, at the chemical potentials given, which are in the middle of any range that is left free, and against the pure element for any added atoms. That with no reservoir has each cell at the potentials that favour it least, of those that the two crystals allow. A relaxation has settled once its forces are under 0.12 eV/Å and the next step promises under 0.03 eV, or once they are under 0.35 eV/Å and two steps have gained under 0.03 eV.", "check_against_measurements": {"summary": "This method failed its comparison with measurements on such contacts. Against 47 published barriers of cleanly laid contacts on III–V crystals, nearly all pure metals and two on an antimony-covered face, it was 0.30 eV off (root mean square), and 0.19 eV too low on average. The difference between two contacts on one crystal was 0.22 eV off, which is worse than the 0.17 eV of predicting none, though the difference between two semiconductors under one metal did beat that. These compounds, the ordered alloys and interface energies are unchecked. So these values are this method's, and aren't known to be a real contact's.", "properties": {}}, "notes": ["with one cell, the barrier is that of the arrangement found, and another search could give a different one", "every interface is clean and at 0 K; the search lets the outer 3 to 4 Å of each crystal mix, which for a reactive metal can take up most or all of the contact, as that may be only 11 Å thick", "the search is short and can miss the lowest arrangement, and the barriers have no image lowering or band bending", "the k-mesh is shifted to leave out the zone's centre, so states at a band's very edge aren't sampled; a negative barrier means that the Fermi level lies in the band, and its size is rough", "VASP supplied the band edges' small steps from the k-mesh to the true extrema, and the spin–orbit shift"], "electron_barrier_eV": 1.43, "hole_barrier_eV": 0.51, "hse06_band_gap_eV": 1.95, "interface_energy_J_per_m2": 1.39, "interface_energy_with_no_reservoir_J_per_m2": 1.39, "values_are": "means over the cells", "cells_without_a_result": 0, "barrier_standard_error_eV": 0.14, "barrier_standard_error_is": "from the 0.14 eV by which such a contact's cells usually scatter", "chemical_potentials_against_the_elements_eV": {"B": -0.48, "P": -0.48, "Pt": -0.78, "Sn": -0.39}, "cells": [{"contact_face": "(110)", "contact_strains_percent": [-1.1, -1.1], "area_angstrom2": 58.1, "formula": "B48P48Pt12Sn24", "electron_barrier_eV": 1.43, "hole_barrier_eV": 0.51, "interface_energy_J_per_m2": 1.39, "k_mesh": [4, 4, 1], "largest_force_eV_per_angstrom": 0.034, "relaxation_settled": true, "thickest_mixed_layer_angstrom": 0.0, "contact_atoms": 36, "contact_atoms_over_3.6_angstrom_from_the_semiconductors": 24, "structure_from_the_learned_potential": {"lattice_angstrom": [[6.409, 4.532, 0.0], [-6.409, 4.532, 0.0], [-1.626, 0.002, 33.354]], "species": ["Sn", "Sn", "Sn", "Sn", "Pt", "Pt", "Pt", "Pt", "Sn", "Sn", "Sn", "Sn", "P", "P", "P", "P", "B", "B", "B", "B", "B", "B", "P", "P", "P", "P", "B", "B", "B", "P", "B", "P", "B", "P", "B", "P", "B", "P", "B", "P", "B", "P", "B", "P", "B", "P", "B", "P", "B", "P", "B", "P", "B", "P", "B", "P", "B", "P", "B", "P", "B", "P", "B", "P", "B", "P", "B", "P", "B", "P", "B", "P", "B", "P", "B", "P", "B", "P", "B", "P", "B", "P", "B", "P", "B", "P", "B", "P", "B", "P", "B", "P", "B", "B", "P", "P", "P", "P", "B", "B", "B", "B", "B", "B", "P", "P", "P", "P", "Sn", "Sn", "Sn", "Sn", "Pt", "Pt", "Pt", "Pt", "Sn", "Sn", "Sn", "Sn", "Sn", "Sn", "Pt", "Pt", "Sn", "Sn", "Sn", "Sn", "Pt", "Pt", "Sn", "Sn"], "cartesian_positions_angstrom": [[-4.755, 3.518, -13.287], [1.655, 3.518, -13.287], [-1.527, 3.442, -13.213], [4.882, 3.442, -13.213], [0.078, 5.746, -13.117], [0.078, 1.214, -13.117], [-3.159, 3.795, -11.167], [3.251, 3.795, -11.166], [1.856, 1.462, -10.922], [1.856, 5.994, -10.922], [-1.104, 5.343, -10.542], [-1.104, 0.812, -10.542], [-3.18, 3.332, -8.849], [3.229, 3.332, -8.849], [-0.023, 7.979, -8.818], [-0.023, 3.447, -8.817], [1.577, 2.328, -8.772], [1.578, 6.86, -8.772], [-1.551, 6.796, -8.748], [-1.552, 2.264, -8.748], [3.214, 4.55, -7.254], [-3.195, 4.55, -7.254], [1.591, 1.134, -7.245], [1.59, 5.666, -7.244], [-1.586, 1.128, -7.198], [-1.587, 5.661, -7.198], [0.002, -0.0, -7.189], [0.0, 4.532, -7.189], [1.606, 6.793, -5.617], [0.005, 3.395, -5.604], [-1.604, 6.803, -5.602], [-3.206, 3.407, -5.631], [-1.603, 2.27, -5.603], [3.203, 3.407, -5.631], [1.606, 2.261, -5.617], [0.005, 7.927, -5.604], [-3.205, 4.532, -4.006], [1.602, 5.665, -4.006], [0.0, 0.0, -4.006], [-1.602, 5.665, -4.006], [0.0, 4.532, -4.006], [-1.602, 1.133, -4.006], [3.205, 4.532, -4.006], [1.602, 1.133, -4.006], [-1.602, 6.798, -2.403], [-3.205, 3.399, -2.403], [1.602, 2.266, -2.403], [0.0, 7.931, -2.403], [1.602, 6.798, -2.403], [0.0, 3.399, -2.403], [-1.602, 2.266, -2.403], [3.205, 3.399, -2.403], [-6.409, 4.532, -0.801], [-1.602, 5.665, -0.801], [3.205, 4.532, -0.801], [1.602, 1.133, -0.801], [-3.205, 4.532, -0.801], [1.602, 5.665, -0.801], [0.0, 4.532, -0.801], [-1.602, 1.133, -0.801], [1.602, 2.266, 0.801], [0.0, 7.931, 0.801], [-1.602, 2.266, 0.801], [3.205, 3.399, 0.801], [-1.602, 6.798, 0.801], [-3.205, 3.399, 0.801], [1.602, 6.798, 0.801], [0.0, 3.399, 0.801], [3.205, 4.532, 2.403], [1.602, 1.133, 2.403], [0.0, 4.532, 2.403], [-1.602, 1.133, 2.403], [0.0, 0.0, 2.403], [-1.602, 5.665, 2.403], [-3.205, 4.532, 2.403], [1.602, 5.665, 2.403], [-1.602, 2.266, 4.006], [3.205, 3.399, 4.006], [1.602, 6.798, 4.006], [0.0, 3.399, 4.006], [1.602, 2.266, 4.006], [0.0, 7.931, 4.006], [-1.602, 6.798, 4.006], [-3.205, 3.399, 4.006], [-0.006, 4.534, 5.602], [-1.608, 1.138, 5.631], [-3.205, 4.524, 5.618], [1.602, 5.659, 5.604], [3.204, 4.525, 5.618], [1.604, 1.126, 5.603], [-0.005, 0.002, 5.603], [-1.609, 5.67, 5.631], [1.595, 2.262, 7.188], [1.595, 6.794, 7.189], [0.008, 7.922, 7.197], [0.007, 3.391, 7.197], [-3.224, 3.394, 7.244], [3.185, 3.395, 7.243], [-1.6, 6.812, 7.254], [-1.6, 2.279, 7.254], [-6.371, 4.525, 8.747], [0.038, 4.525, 8.747], [-3.242, 4.59, 8.77], [3.166, 4.589, 8.77], [1.567, 1.176, 8.815], [1.567, 5.708, 8.816], [-1.59, 5.594, 8.851], [4.818, 5.593, 8.851], [0.487, 7.604, 10.538], [0.487, 3.071, 10.538], [3.445, 3.73, 10.924], [-2.964, 3.73, 10.924], [-1.572, 6.066, 11.169], [-1.572, 1.534, 11.169], [-4.75, 3.481, 13.113], [1.66, 3.481, 13.113], [0.057, 1.176, 13.215], [0.057, 5.708, 13.215], [-3.172, 5.786, 13.285], [3.238, 5.786, 13.285], [0.072, 3.46, 15.467], [0.072, 7.992, 15.467], [-1.55, 1.202, 15.562], [-1.55, 5.734, 15.562], [-3.165, 3.484, 15.514], [3.244, 3.484, 15.514], [-3.136, 5.727, 17.882], [3.273, 5.727, 17.882], [-4.758, 3.47, 17.792], [1.651, 3.47, 17.792], [0.039, 1.218, 17.84], [0.039, 5.75, 17.84]]}, "structure_relaxed_in_r2scan": {"lattice_angstrom": [[6.409, 4.532, 0.0], [-6.409, 4.532, 0.0], [-1.633, -0.053, 33.366]], "species": ["Sn", "Sn", "Sn", "Sn", "Pt", "Pt", "Pt", "Pt", "Sn", "Sn", "Sn", "Sn", "P", "P", "P", "P", "B", "B", "B", "B", "B", "B", "P", "P", "P", "P", "B", "B", "B", "P", "B", "P", "B", "P", "B", "P", "B", "P", "B", "P", "B", "P", "B", "P", "B", "P", "B", "P", "B", "P", "B", "P", "B", "P", "B", "P", "B", "P", "B", "P", "B", "P", "B", "P", "B", "P", "B", "P", "B", "P", "B", "P", "B", "P", "B", "P", "B", "P", "B", "P", "B", "P", "B", "P", "B", "P", "B", "P", "B", "P", "B", "P", "B", "B", "P", "P", "P", "P", "B", "B", "B", "B", "B", "B", "P", "P", "P", "P", "Sn", "Sn", "Sn", "Sn", "Pt", "Pt", "Pt", "Pt", "Sn", "Sn", "Sn", "Sn", "Sn", "Sn", "Pt", "Pt", "Sn", "Sn", "Sn", "Sn", "Pt", "Pt", "Sn", "Sn"], "cartesian_positions_angstrom": [[-4.751, 3.582, -13.298], [1.659, 3.582, -13.298], [-1.521, 3.515, -13.238], [4.888, 3.515, -13.238], [0.063, 5.814, -13.125], [0.063, 1.282, -13.125], [-3.152, 3.811, -11.172], [3.257, 3.811, -11.171], [1.855, 1.482, -10.944], [1.855, 6.014, -10.944], [-1.08, 5.345, -10.529], [-1.08, 0.813, -10.529], [-3.182, 3.321, -8.845], [3.227, 3.322, -8.845], [-0.03, 7.978, -8.803], [-0.03, 3.446, -8.803], [1.568, 2.325, -8.763], [1.568, 6.857, -8.763], [-1.555, 6.794, -8.745], [-1.555, 2.262, -8.745], [3.21, 4.539, -7.256], [-3.2, 4.538, -7.256], [1.588, 1.126, -7.229], [1.587, 5.656, -7.23], [-1.592, 1.121, -7.188], [-1.594, 5.654, -7.188], [-0.001, -0.002, -7.18], [-0.003, 4.531, -7.179], [1.606, 6.793, -5.614], [0.002, 3.39, -5.599], [-1.607, 6.802, -5.599], [-3.209, 3.398, -5.629], [-1.608, 2.269, -5.599], [3.201, 3.398, -5.629], [1.606, 2.262, -5.613], [0.003, 7.922, -5.599], [-3.205, 4.532, -4.006], [1.602, 5.665, -4.006], [0.0, 0.0, -4.006], [-1.602, 5.665, -4.006], [0.0, 4.532, -4.006], [-1.602, 1.133, -4.006], [3.205, 4.532, -4.006], [1.602, 1.133, -4.006], [-1.602, 6.798, -2.403], [-3.205, 3.399, -2.403], [1.602, 2.266, -2.403], [0.0, 7.931, -2.403], [1.602, 6.798, -2.403], [0.0, 3.399, -2.403], [-1.602, 2.266, -2.403], [3.205, 3.399, -2.403], [-6.409, 4.532, -0.801], [-1.602, 5.665, -0.801], [3.205, 4.532, -0.801], [1.602, 1.133, -0.801], [-3.205, 4.532, -0.801], [1.602, 5.665, -0.801], [0.0, 4.532, -0.801], [-1.602, 1.133, -0.801], [1.602, 2.266, 0.801], [0.0, 7.931, 0.801], [-1.602, 2.266, 0.801], [3.205, 3.399, 0.801], [-1.602, 6.798, 0.801], [-3.205, 3.399, 0.801], [1.602, 6.798, 0.801], [0.0, 3.399, 0.801], [3.205, 4.532, 2.403], [1.602, 1.133, 2.403], [0.0, 4.532, 2.403], [-1.602, 1.133, 2.403], [0.0, 0.0, 2.403], [-1.602, 5.665, 2.403], [-3.205, 4.532, 2.403], [1.602, 5.665, 2.403], [-1.602, 2.266, 4.006], [3.205, 3.399, 4.006], [1.602, 6.798, 4.006], [0.0, 3.399, 4.006], [1.602, 2.266, 4.006], [0.0, 7.931, 4.006], [-1.602, 6.798, 4.006], [-3.205, 3.399, 4.006], [-0.007, 4.534, 5.6], [-1.61, 1.132, 5.629], [-3.203, 4.527, 5.613], [1.602, 5.656, 5.599], [3.204, 4.527, 5.614], [1.603, 1.123, 5.599], [-0.008, 0.003, 5.599], [-1.607, 5.664, 5.629], [1.596, 2.262, 7.18], [1.596, 6.794, 7.181], [0.006, 7.918, 7.187], [0.005, 3.386, 7.188], [-3.224, 3.389, 7.229], [3.186, 3.388, 7.229], [-1.601, 6.802, 7.258], [-1.602, 2.27, 7.258], [-6.368, 4.522, 8.746], [0.042, 4.521, 8.746], [-3.244, 4.588, 8.764], [3.164, 4.588, 8.764], [1.566, 1.175, 8.802], [1.566, 5.707, 8.803], [-1.584, 5.583, 8.845], [4.824, 5.583, 8.845], [0.509, 7.604, 10.529], [0.509, 3.071, 10.529], [3.448, 3.738, 10.942], [-2.961, 3.738, 10.942], [-1.561, 6.069, 11.172], [-1.561, 1.537, 11.172], [-4.761, 3.525, 13.121], [1.648, 3.525, 13.121], [0.065, 1.223, 13.238], [0.065, 5.755, 13.238], [-3.165, 5.823, 13.294], [3.244, 5.823, 13.294], [0.06, 3.505, 15.468], [0.06, 8.037, 15.468], [-1.547, 1.246, 15.61], [-1.547, 5.778, 15.61], [-3.146, 3.535, 15.512], [3.263, 3.535, 15.512], [-3.148, 5.763, 17.892], [3.262, 5.763, 17.892], [-4.753, 3.505, 17.752], [1.656, 3.505, 17.752], [0.056, 1.26, 17.851], [0.056, 5.792, 17.851]]}}], "run_times": ["structure search with the learned potential PET-MAD, 2 runs (132 to 133 atoms): 500 to 709 s each on 16 vCPUs (AMD EPYC, Intel Xeon).", "r²SCAN relaxation in our DFT code (132 atoms): 205 s on 16 vCPUs (Intel Xeon).", "r²SCAN single point in our DFT code (132 atoms): 246 s on 16 vCPUs (AMD EPYC)."]}